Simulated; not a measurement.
{"formula": "Ca4TiN4", "space_group": "P-1", "property": "point defect", "of": {"defect": "Co on Ti's site"}, "method": {"name": "HSE06 supercell at one k-point, with the atoms held where r²SCAN left them after a search in PBEsol, and corrected for its size", "program": "VASP 6.6.1, with our DFT code for the band gap and the permittivities, and pydefect 0.10.1 for the correction", "known_error": "Twelve levels of V to Ni in five semiconductors, none an oxide or halide, lay 0.2 eV too near the valence band on average and up to 0.75."}, "notes": ["Charges from +3 to −3 were calculated, in a supercell of 54 atoms whose images lie 9.8 Å apart. There, at one mean-value k-point, away from Γ, VASP relaxed 37 defect structures with PBEsol, and then, with r²SCAN, the best at each charge that the defect held. A relaxation stops, often at its first step in the second functional, once it is predicted to gain under 4 meV more in the first or 8 meV in the second, and that gain is counted. One that runs out of steps may have up to 50 meV left. The size correction (after Kumagai and Oba) uses a static permittivity of 14.0 to 18.1 by axis.", "Only the nearest neighbours are listed, so longer bonds may be left out.", "The remaining notes are on the crystal's structure and ground state.", "The gap in r²SCAN is typically 20 to 30% too narrow, by our tests."], "caution": "Some of these results are doubtful; see the notes after them.", "values": {"host_band_gap_eV": 2.48, "stable_charges": [2, 1, 0, -1, -2], "transition_levels": [{"charges": "+2/+1", "above_valence_band_eV": 0.07, "below_conduction_band_eV": 2.41}, {"charges": "+1/0", "above_valence_band_eV": 0.66, "below_conduction_band_eV": 1.82}, {"charges": "0/-1", "above_valence_band_eV": 1.35, "below_conduction_band_eV": 1.14}, {"charges": "-1/-2", "above_valence_band_eV": 2.17, "below_conduction_band_eV": 0.32}]}, "structure": {"cell": {"a": 5.972, "b": 6.009, "c": 8.957, "alpha": 71.69, "beta": 79.55, "gamma": 67.97}, "sites": [["Ca", "2i", 0.2287, 0.4204, 0.3231], ["Ca", "2i", 0.2358, 0.9543, 0.1063], ["Ca", "2i", 0.2611, 0.7703, 0.5189], ["Ca", "2i", 0.2706, 0.5191, 0.9274], ["Ti", "2i", 0.284, 0.1523, 0.7435], ["N", "2i", 0.0294, 0.2916, 0.8898], ["N", "2i", 0.1186, 0.1674, 0.5718], ["N", "2i", 0.482, 0.3649, 0.696], ["N", "2i", 0.487, 0.824, 0.8639]], "relaxed_in": "r²SCAN", "starting_structure": "a measured one from the Crystallography Open Database"}, "ground_state": {"method": "r²SCAN", "program": "our DFT code", "energy_above_hull_meV_per_atom": 0, "magnetic_order": "none"}, "notes_on_the_results": {"notes": ["VASP then ran HSE06 on six of the defect's structures and on the perfect cell, with the atoms held. Those are the states that were stable in r²SCAN or might become so, with any other spin that lay lowest in PBEsol but that neither of the two could hold, and the hybrid hasn't tested any other charge. The valence-band top is the perfect cell's highest level, moved by r²SCAN's step from its k-point to the true top, and the gap of 2.5 eV is HSE06's by our DFT code.", "As the Fermi level rises through the gap, the defect's charge goes from +2 to +1, then 0, then −1, then −2. (+2/+1) lies 0.07 eV above the valence-band top and 2.41 eV below the conduction-band bottom. (+1/0) lies 0.66 eV above the valence-band top and 1.82 eV below the conduction-band bottom. (0/−1) lies 1.35 eV above the valence-band top and 1.14 eV below the conduction-band bottom. (−1/−2) lies 2.17 eV above the valence-band top and 0.32 eV below the conduction-band bottom.", "Counting from the valence-band top, the study from r²SCAN's energies, in the same gap, has (+2/+1) at 0.41 eV; (+1/0) at 1.07 eV; (0/−1) at 1.70 eV; (−1/−2) at 2.38 eV.", "At a charge of −1, with four unpaired electrons and 78% of the atoms' spin on one Co, it has 4 N at 1.91 to 2.05 Å, where Ti had 4 N at 1.93 to 1.97 Å. At a charge of −2, with three unpaired electrons and 90% of the atoms' spin on one Co, it has 4 N at 1.97 to 2.12 Å, where Ti had 4 N at 1.93 to 1.97 Å. At a charge of 0, with five unpaired electrons and 67% of the atoms' spin on one Co, it has 4 N at 1.90 to 1.95 Å, where Ti had 4 N at 1.93 to 1.97 Å. At a charge of +1, it has 4 N at 1.77 to 1.84 Å, where Ti had 4 N at 1.93 to 1.97 Å. At a charge of +2, with one unpaired electron and 88% of the atoms' spin on one Co, it has 4 N at 1.75 to 1.80 Å, where Ti had 4 N at 1.93 to 1.97 Å.", "At a charge of −2, HSE06 leaves a force of 1.0 eV/Å, net of any in the perfect cell, on an atom, so that state might gain up to some tenths of an eV by relaxing.", "Where Co has a partly filled d or f shell, its levels are less sure, since its structures and spins come from semilocal functionals, and a hybrid too can misplace such a shell. That near the valence-band top, and at so high a charge, (+2/+1) may not lie in the gap at all, given the error of the correction for the cell's size.", "HSE06 often makes so wide a gap too narrow, by a few tenths of an eV or, in the widest, by over 2 eV, so levels may lie further from one edge or both than is given, and one just inside the true gap may be missed."]}, "run_times": {"this_property": ["Our DFT code, r²SCAN single point (18 atoms, 32 k-points): 10 s on 4 vCPUs (AMD EPYC).", "Our DFT code, HSE06 single point (18 atoms, 32 k-points): 2.0 min on 16 vCPUs (AMD EPYC).", "Our DFT code, r²SCAN single point with band energies (18 atoms, 75 k-points, bands at 4 k-points): 7 s on 16 vCPUs (AMD EPYC).", "Our DFT code, r²SCAN DFPT Γ-point phonons, permittivity and Born charges with their ground state (18 atoms, 60 k-points, further k-points of its own for the field's response): 84 s on 16 vCPUs (AMD EPYC).", "pydefect, finite-size charge corrections, 46 runs: 1 to 4 s each on 4 vCPUs, summing to 1.7 min.", "Its runs, timed or not, include those on the perfect crystal, and the semilocal search for the defect's structures."]}}